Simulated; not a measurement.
{"formula": "MgTiO3", "space_group": "R-3", "property": "the gap in a hybrid whose exact exchange follows the crystal's screening at every distance", "method": {"name": "a range-separated dielectric-dependent hybrid, starting from the crystal as relaxed in r²SCAN", "program": "dft", "run_in": "DD-RSH-CAM", "in_general": "DD-RSH-CAM (Chen et al., 2018, Phys. Rev. Materials 2, 073803) has full exact exchange at short range, and at long range a share 1/ε∞, by r²SCAN. Elements beyond Ni bring spin–orbit coupling, except beside some lanthanides. Zero-point motion is omitted. On 37 semiconductors without O or Cu, at measured cells, its mean error was 0.16 eV, and plain HSE06's 0.22. Many oxides' gaps are 0.5 to 1 eV too wide. The DFT code gives the permittivity, the screening and the levels. Our own scripts fit the range, and find the band edges, taking levels between the k-mesh's points from a like hybrid of shorter range.", "caveats": ["Where a band edge is made of d levels whose shell isn't full, DD-RSH-CAM's gap can be far too wide: by 1 to 3 eV in the monoxides from MnO to NiO (Liu et al., 2020, J. Phys.: Condens. Matter 32, 015502). In our tests it is 0.7 eV too wide in TiO₂, whose shell is empty, and in LiCoO₂, whose cobalt has no moment, it is 6.5 eV where HSE06 gives 4.2."]}, "notes": ["The DFT code calculated the crystal as relaxed in r²SCAN, with no atom moved, and made its orbitals self-consistent in the dielectric-dependent hybrid DD-RSH-CAM. Here its share of exact exchange falls from 100% at short range to 22.8% at long range, and the rest is PBE's. The share is half way down when two electrons are 0.33 Å apart.", "Where a band edge is made of d levels whose shell isn't full, DD-RSH-CAM's gap can be far too wide: by 1 to 3 eV in the monoxides from MnO to NiO (Liu et al., 2020, J. Phys.: Condens. Matter 32, 015502). In our tests it is 0.7 eV too wide in TiO₂, whose shell is empty, and in LiCoO₂, whose cobalt has no moment, it is 6.5 eV where HSE06 gives 4.2."], "values": {"band_gap_by_DD-RSH-CAM_in_eV": 6.77, "excess_of_the_least_direct_gap_over_the_band_gap_by_DD-RSH-CAM_in_eV": 0.02, "electronic_permittivity_by_r²SCAN": 4.38, "inverse_range_of_the_screening_in_Å⁻¹": 1.44}, "structure": {"cell": {"a": 5.054, "c": 13.879}, "sites": [["Mg", "6c", 0, 0, 0.1454], ["Ti", "6c", 0, 0, 0.356], ["O", "18f", 0.0177, 0.3717, 0.92]], "relaxed_in": "r²SCAN", "starting_structure": "a measured one from the Crystallography Open Database"}, "notes_on_the_results": {"notes": ["The share at long range is the inverse of the electronic permittivity, which by perturbation theory in r²SCAN is 4.38, the mean of the principal values 3.64, 4.75 and 4.75.", "The inverse range, μ = 1.44 Å⁻¹, is fitted to the screening, as calculated at 428 wavevectors in the random-phase approximation on r²SCAN's bands.", "Band gap in DD-RSH-CAM, without spin–orbit coupling: 6.77 eV, indirect, from Γ to a point near k = (0.17, 0.33, 0.46). The least direct gap is 6.79 eV, at a point near k = (0.02, 0.43, 0.33). Here k is in the reciprocal axes of the conventional cell."]}, "run_times": {"this_calculation": ["r²SCAN DFPT permittivity and Born charges with their ground state (10 atoms, 98 k-points): 93 s on 16 vCPUs (Intel Xeon).", "RPA@r²SCAN dielectric matrix at one q-point with its ground state (10 atoms, 9 k-points, 918 empty bands, 150 eV screening cutoff): 21 s on 16 vCPUs (Intel Xeon).", "DD-RSH-CAM single point (10 atoms, 4×4×4 k-mesh): 14 s on 16 vCPUs (Intel Xeon).", "DD-RSH-CAM's screened stand-in single point with band energies (10 atoms, 4×4×4 k-mesh, bands at 4 k-points): 70 s on 16 vCPUs (Intel Xeon).", "Together these used 53 vCPU-minutes."]}}